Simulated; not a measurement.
{"formula": "MnMoO4", "space_group": "C2/m", "property": "phonon spectrum", "method": {"name": "harmonic phonons by finite displacements in r²SCAN+U", "program": "Our DFT code for the forces and phonopy 4.13 for the interpolation, with our own scripts for the force constants and sums", "known_error": "In our tests of r²SCAN, 11 of 136 crystals with a measured structure had an imaginary mode, and in 7 crystals whose lowest mode was at 20i to 73i cm⁻¹, VASP's lay within 9 cm⁻¹ of it."}, "notes": ["The force constants are from frozen waves at 6 distinct wavevectors, on a superlattice that is at least 14 Å across.", "The LO–TO splitting is from Born charges and ε∞ found by perturbation theory in our DFT code with PBEsol+U, on the crystal as relaxed in PBEsol+U, with a U of 3.9 eV on Mn and 4.38 eV on Mo, so the longitudinal modes and the highest frequency are less sure than the rest.", "The optical frequencies at Γ are without the shift of the longitudinal modes.", "The zone's boundary is listed only where a wave doubles the cell.", "The dispersion's lines are in the reciprocal axes of the conventional cell, and run from Γ up to the wave that doubles the primitive cell. A point with * is interpolated, which is least sure for the lowest branches, and can make a real mode imaginary. At ζ = 0 the longitudinal modes have their shift for that direction.", "A negative frequency is an imaginary one.", "Wavevectors q are in the reciprocal axes of the conventional cell.", "The remaining notes are on the crystal's structure and ground state.", "A real form can lie above another if it is made at high pressure or temperature. DFT can also misrank two forms, as r²SCAN puts rutile above anatase, and hcp Co above bcc.", "In our tests on oxides of divalent Mn or Ni, the gap in r²SCAN with a U was mostly too narrow, by up to 1.8 eV.", "r²SCAN+U can choose the wrong magnetic order, or give one to a crystal that really has none."], "caution": "Some of these results are doubtful; see the notes after them.", "structure": {"cell": {"a": 10.531, "b": 9.528, "c": 7.174, "beta": 106.48}, "sites": [["Mn", "4g", 0, 0.1835, 0], ["Mn", "4i", 0.2058, 0, 0.3628], ["Mo", "4h", 0, 0.2501, 0.5], ["Mo", "4i", 0.2696, 0, 0.9057], ["O", "4i", 0.1424, 0, 0.0367], ["O", "4i", 0.1995, 0, 0.652], ["O", "8j", 0.0419, 0.1531, 0.3094], ["O", "8j", 0.1361, 0.348, 0.03], ["O", "8j", 0.1378, 0.3539, 0.6073]], "relaxed_in": "r²SCAN+U (U = 1.7 eV on Mn and 2.7 eV on Mo)", "starting_structure": "a measured one from the Crystallography Open Database"}, "values": {"has_imaginary_modes": true, "most_imaginary_frequency_cm-1": -39, "most_imaginary_at": "q = (1, 0, 1/2)", "highest_frequency_cm-1": 986, "optical_frequencies_at_gamma_cm-1": [19, 46, 65, 68, 71, 73, 87, 98, 100, 102, 122, 125, 133, 152, 153, 153, 153, 155, 156, 171, 190, 211, 213, 216, 230, 231, 237, 244, 244, 245, 252, 263, 274, 275, 279, 283, 290, 295, 300, 322, 326, 334, 336, 338, 339, 344, 351, 359, 359, 366, 381, 388, 397, 707, 736, 745, 786, 789, 819, 850, 860, 883, 884, 911, 914, 928, 935, 946, 951], "highest_longitudinal_frequency_at_gamma_cm-1": 985, "frequencies_at_zone_boundary_cm-1": {"q = (1, 0, 1/2)": [-39, 37, 53, 60, 71, 76, 86, 89, 98, 117, 117, 129, 131, 133, 137, 139, 146, 155, 169, 173, 173, 175, 183, 185, 190, 192, 196, 208, 220, 226, 230, 233, 242, 247, 252, 279, 282, 295, 301, 303, 311, 311, 323, 323, 336, 336, 343, 345, 346, 355, 366, 371, 373, 374, 384, 389, 710, 717, 751, 772, 817, 824, 847, 860, 869, 869, 923, 935, 942, 944, 958, 973], "q = (1, 0, 0)": [-34, 52, 73, 73, 76, 80, 87, 89, 93, 104, 105, 116, 124, 126, 133, 142, 148, 156, 159, 169, 173, 175, 184, 185, 189, 197, 201, 202, 211, 212, 234, 235, 248, 258, 265, 278, 286, 297, 300, 306, 312, 314, 314, 316, 318, 328, 329, 334, 342, 362, 363, 372, 378, 381, 394, 397, 705, 746, 757, 775, 787, 835, 849, 857, 860, 881, 921, 934, 945, 946, 949, 984], "q = (0, 0, 1/2)": [34, 43, 45, 52, 53, 64, 65, 83, 87, 97, 104, 115, 116, 116, 126, 130, 149, 152, 171, 174, 178, 191, 198, 198, 199, 207, 208, 212, 229, 230, 232, 234, 244, 251, 254, 269, 277, 280, 290, 295, 296, 306, 318, 323, 328, 333, 340, 343, 344, 345, 363, 364, 369, 375, 394, 410, 730, 735, 751, 783, 804, 816, 857, 874, 879, 896, 919, 923, 934, 946, 948, 952], "q = (1/2, 1/2, 0)": [37, 46, 48, 54, 61, 66, 73, 89, 92, 99, 100, 112, 119, 121, 126, 136, 146, 148, 158, 165, 171, 177, 186, 186, 192, 197, 204, 211, 220, 227, 234, 248, 254, 259, 264, 271, 282, 284, 289, 298, 305, 306, 318, 319, 326, 330, 342, 345, 349, 354, 356, 361, 375, 383, 394, 404, 721, 732, 747, 784, 812, 815, 850, 861, 875, 881, 911, 923, 940, 941, 957, 985], "q = (1/2, 1/2, 1/2)": [42, 47, 59, 61, 71, 74, 81, 82, 85, 94, 101, 115, 120, 126, 138, 141, 154, 161, 165, 171, 175, 178, 186, 191, 199, 205, 210, 215, 222, 230, 231, 233, 246, 247, 253, 255, 284, 293, 294, 297, 304, 315, 317, 321, 330, 332, 339, 345, 351, 357, 358, 364, 375, 381, 387, 390, 718, 718, 768, 792, 800, 822, 851, 865, 871, 875, 917, 932, 938, 946, 957, 966]}, "dispersion_cm-1": {"(ζ, 0, 0)": {"ζ = 0": [0, 0, 0, 19, 46, 65, 68, 71, 73, 87, 98, 100, 102, 122, 125, 133, 152, 153, 153, 155, 156, 161, 171, 192, 211, 213, 221, 230, 231, 244, 244, 245, 252, 263, 264, 275, 275, 279, 286, 290, 295, 304, 322, 326, 334, 338, 339, 341, 344, 351, 359, 362, 366, 381, 397, 404, 731, 736, 745, 786, 795, 819, 850, 865, 883, 884, 914, 928, 934, 935, 951, 980], "ζ = 1/2*": [37, 39, 47, 52, 72, 73, 78, 85, 86, 90, 103, 112, 116, 117, 130, 133, 141, 141, 154, 159, 166, 176, 178, 189, 197, 210, 211, 218, 221, 226, 230, 248, 253, 257, 261, 280, 281, 284, 292, 296, 299, 310, 323, 324, 330, 337, 339, 339, 342, 347, 359, 364, 375, 379, 393, 404, 719, 746, 746, 782, 789, 829, 849, 862, 870, 882, 920, 931, 936, 943, 949, 983], "ζ = 1": [-34, 52, 73, 73, 76, 80, 87, 89, 93, 104, 105, 116, 124, 126, 133, 142, 148, 156, 159, 169, 173, 175, 184, 185, 189, 197, 201, 202, 211, 212, 234, 235, 248, 258, 265, 278, 286, 297, 300, 306, 312, 314, 314, 316, 318, 328, 329, 334, 342, 362, 363, 372, 378, 381, 394, 397, 705, 746, 757, 775, 787, 835, 849, 857, 860, 881, 921, 934, 945, 946, 949, 984]}, "(0, ζ, 0)": {"ζ = 0": [0, 0, 0, 19, 46, 66, 68, 71, 73, 87, 98, 100, 103, 121, 125, 133, 152, 153, 153, 155, 156, 158, 181, 190, 211, 216, 224, 230, 231, 237, 244, 245, 253, 261, 263, 274, 279, 282, 283, 290, 295, 300, 322, 326, 334, 336, 338, 342, 344, 351, 359, 359, 366, 388, 397, 410, 707, 736, 745, 789, 804, 819, 850, 860, 883, 884, 911, 916, 935, 946, 951, 985], "ζ = 1/2*": [28, 45, 53, 58, 71, 71, 74, 83, 89, 100, 102, 106, 114, 119, 128, 129, 142, 152, 153, 155, 173, 177, 178, 195, 198, 210, 212, 215, 219, 221, 225, 252, 255, 263, 265, 267, 284, 286, 292, 297, 300, 300, 314, 327, 328, 336, 336, 343, 351, 352, 353, 361, 380, 384, 393, 403, 706, 742, 746, 788, 803, 821, 848, 861, 872, 877, 924, 925, 935, 946, 950, 986], "ζ = 1": [-34, 52, 73, 73, 76, 80, 87, 89, 93, 104, 105, 116, 124, 126, 133, 142, 148, 156, 159, 169, 173, 175, 184, 185, 189, 197, 201, 202, 211, 212, 234, 235, 248, 258, 265, 278, 286, 297, 300, 306, 312, 314, 314, 316, 318, 328, 329, 334, 342, 362, 363, 372, 378, 381, 394, 397, 705, 746, 757, 775, 787, 835, 849, 857, 860, 881, 921, 934, 945, 946, 949, 984]}, "(0, 0, ζ)": {"ζ = 0": [0, 0, 0, 19, 46, 65, 68, 71, 73, 87, 98, 100, 102, 122, 125, 133, 152, 153, 153, 155, 156, 167, 171, 193, 211, 213, 216, 230, 231, 242, 244, 244, 245, 263, 266, 275, 276, 279, 283, 290, 295, 300, 322, 326, 334, 338, 339, 343, 344, 351, 359, 360, 366, 381, 397, 416, 730, 736, 745, 786, 797, 819, 850, 883, 884, 886, 914, 928, 935, 946, 947, 951], "ζ = 1/8*": [-10, 14, 31, 37, 47, 64, 70, 72, 76, 83, 96, 100, 103, 120, 128, 134, 146, 149, 155, 159, 165, 171, 171, 194, 211, 215, 215, 229, 231, 240, 242, 244, 245, 261, 265, 274, 276, 279, 284, 290, 295, 300, 323, 324, 334, 339, 340, 342, 344, 351, 358, 360, 366, 380, 397, 416, 730, 736, 746, 786, 797, 819, 851, 879, 884, 889, 914, 928, 935, 946, 947, 951], "ζ = 1/4*": [16, 27, 40, 51, 62, 67, 72, 73, 78, 82, 95, 102, 111, 118, 127, 134, 145, 147, 161, 171, 172, 175, 177, 195, 209, 214, 215, 223, 230, 236, 239, 242, 244, 255, 260, 271, 277, 278, 288, 290, 295, 302, 321, 324, 335, 337, 341, 342, 344, 350, 357, 361, 366, 379, 396, 414, 730, 736, 748, 785, 798, 819, 853, 876, 882, 893, 916, 926, 935, 946, 947, 951], "ζ = 1/2": [34, 43, 45, 52, 53, 64, 65, 83, 87, 97, 104, 115, 116, 116, 126, 130, 149, 152, 171, 174, 178, 191, 198, 198, 199, 207, 208, 212, 229, 230, 232, 234, 244, 251, 254, 269, 277, 280, 290, 295, 296, 306, 318, 323, 328, 333, 340, 343, 344, 345, 363, 364, 369, 375, 394, 410, 730, 735, 751, 783, 804, 816, 857, 874, 879, 896, 919, 923, 934, 946, 948, 952]}}, "density_of_states": {"bin_width_cm-1": 50, "percent_of_modes": [3, 11, 10, 11, 11, 10, 13, 9, 1, 0, 0, 0, 0, 0, 3, 3, 3, 5, 6, 3], "percent_imaginary": 0.2}, "mean_frequency_cm-1": null, "zero_point_energy_meV_per_atom": null, "vibrational_entropy_J_per_K_mol_atoms": null, "isochoric_heat_capacity_J_per_K_mol_atoms": null}, "measured": ["Measured: highest zone-centre phonon 944 cm⁻¹ (powder, Raman spectroscopy)."], "ground_state": {"method": "r²SCAN+U", "program": "our DFT code", "energy_above_hull_meV_per_atom": 17, "magnetic_order": "antiferromagnetic"}, "notes_on_the_results": {"notes": ["There are imaginary modes at 2 of the 6 wavevectors that were calculated. The lowest calculated mode is 39i cm⁻¹ at q = (1, 0, 1/2). It has 93% of its kinetic energy on O. O moves furthest. So the crystal would distort at 0 K, unless zero-point motion prevents it. Heat can make such a structure stable, which harmonic phonons can't show.", "The sums over the modes don't count as values, since they need every mode to be real. With every imaginary mode, which is 0.2% of all, taken as a real one of the same size, the sums over the zone give a mean frequency of 361 cm⁻¹, a zero-point energy of 67.1 meV per atom, and at 298 K an entropy of 23.0 and a heat capacity of 19.0 J/(K·mol of atoms). The lowest gap in the spectrum runs from 425 to 705 cm⁻¹.", "The forces are those of its calculated antiferromagnetic order at 0 K.", "The remaining notes are on the crystal's structure and ground state.", "The crystal lies 17 meV per atom above another structure of this formula, one from the Materials Project in space group P2/c."]}, "run_times": {"this_property": ["Our DFT code, r²SCAN+U single point, 121 runs (spin-polarised): from 42 s (48 atoms, 32 k-points) to 14 min (96 atoms, 16 k-points) on 16 vCPUs, summing to 5.4 h.", "Our DFT code, r²SCAN+U single point, 34 runs (spin-polarised): from 5 s (48 atoms, 32 k-points) to 7 s (96 atoms, 16 k-points) on one H100 GPU, summing to 3.4 min.", "Our DFT code, r²SCAN+U single point, 22 runs (48 atoms, 32 k-points, spin-polarised): 2.4 to 13 min each on 4 vCPUs, summing to 97 min.", "Our DFT code, PBEsol+U single point, 2 runs (48 atoms, spin-polarised): 30 s (18 k-points) and 68 s (60 k-points) on 4 vCPUs.", "Our DFT code, PBEsol+U relaxation (48 atoms, 18 k-points, spin-polarised, 4 steps): 5 s on one H100 GPU.", "Our DFT code, PBEsol+U single point with band energies, 2 runs (48 atoms, 60 k-points, spin-polarised): 66 s (bands at 21 k-points) and 97 s (bands at 51 k-points) on 16 vCPUs.", "Our DFT code, PBEsol+U DFPT permittivity and Born charges with their ground state (48 atoms, 24 k-points, 64-point k-mesh for the field's response in a reduced basis, spin-polarised): 12 min on one H100 GPU.", "phonopy, phonon spectrum and thermal properties from given force constants (24 atoms): 8 s on 4 vCPUs (AMD EPYC).", "phonopy, phonon density of states from given force constants (24 atoms): 5 s on 4 vCPUs (AMD EPYC).", "phonopy, phonon dispersion from given force constants (24 atoms): 2 s on 4 vCPUs (AMD EPYC).", "Together these used 93 vCPU-hours and 15 min of an H100."]}}